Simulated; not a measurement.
{"formula": "Ni4Pd3Pt", "space_group": "I4/mmm", "property": "magnetic moments under pressure", "method": {"name": "r²SCAN, from cells of slightly less and more volume with the shape and atoms relaxed, at 0 K", "program": "dft", "known_error": "In our tests of r²SCAN on three strongly magnetic metals, the net moment's fall with pressure was within 12% of the measured one in two of them, but three times too small in YFe₂, and in 29 crystals whose d ln m/d ln V was 1 or more, another meta-GGA found no magnetic order in half, and typically differed by a factor of two in the rest."}, "notes": ["The values leave out spin–orbit coupling.", "The remaining notes are on the crystal's structure and ground state.", "r²SCAN can give a metal moments that are too large, or that the real one lacks, and can choose the wrong order."], "caution": "Some of these results are doubtful; see the notes after them.", "values": {"log_moment_slope_with_log_volume": 0.82, "hydrostatic_bulk_modulus_GPa": 200}, "structure": {"cell": {"a": 3.812, "c": 14.266}, "sites": [["Ni", "8g", 0, 0.5, 0.1247], ["Pd", "2a", 0, 0, 0], ["Pd", "4e", 0, 0, 0.2493], ["Pt", "2b", 0, 0, 0.5]], "relaxed_in": "r²SCAN", "starting_structure": "a calculated one from the Alexandria database"}, "ground_state": {"method": "r²SCAN", "program": "dft", "energy_above_hull_meV_per_atom": 47, "magnetic_order": "ferromagnetic"}, "notes_on_the_results": {"notes": ["With 2% less and more volume (steps of 0.02 in ln V), and the shape and atoms relaxed, in the same magnetic order, the pressure changes by +4.21 and −3.80 GPa, which is a bulk modulus of 200 GPa. Each 1% of volume changes a by 0.31% and c by 0.38%.", "The integral of the spin density's size, which is 0.74 μB per atom, changes by −1.74% when squeezed and by +1.55% when stretched, so d ln m/d ln V is 0.82. The net moment changes by −0.083 and +0.073 μB per formula unit.", "Its elastic constants didn't settle whether the structure is mechanically stable, and these results are for it with its symmetry kept."]}, "run_times": {"this_property": ["r²SCAN relaxation in a fixed cell, 7 runs (8 atoms, 972 k-points, spin-polarised): from 14 s (1 step) to 26 s (3 steps) on 16 vCPUs, summing to 2.2 min."]}}